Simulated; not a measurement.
{"formula": "TmNiGe2", "space_group": "Cmcm", "property": "surface energy and work function", "of": {"face": "(0 1 0)", "termination": "Ge, with Tm at 1.12 Å beneath it as cut"}, "method": {"name": "r²SCAN on a slab", "program": "our DFT code", "known_error": "In our r²SCAN tests, work functions were 0.2 eV too low on average and up to 0.7 (37 faces of 16 crystals), and five elements' mean surface energies within 21% of measurement; compounds' are untested."}, "notes": ["The surface stress is rough: in our test on one face of a metal, it went from 0.8 to 1.9 N/m with the mesh and the thickness.", "The cut breaks 24.6 Tm–Ge (3.20 Å) and 12.3 Ge–Ge (2.46 Å) bonds per nm², for the two new faces together.", "The slab is bare and stoichiometric. A learned potential (PET-OMat) chose its cut and starting positions, from which r²SCAN relaxed it. A reconstruction may have been missed, and no other thickness was tried.", "The remaining notes are on the crystal's structure and ground state.", "A real form can lie above another if it is made at high pressure or temperature. DFT can also misrank two forms, as r²SCAN puts rutile above anatase, and hcp Co above bcc.", "Tm is calculated as trivalent, with its 4f electrons held in the core, so their moment and levels are left out. Its PAW file is pslibrary's, regenerated with an added f projector that was set by agreement with VASP."], "caution": "The crystal's structure or ground state is in some doubt; see the notes after the results.", "values": {"surface_energy_J_per_m2": 1.55, "work_function_eV": 4.94, "tensile_surface_stress_averaged_over_directions_N_per_m": 1.1, "outer_atoms_move_out_from_slab_middle_A": {"Ge": -0.06}}, "structure": {"cell": {"a": 3.995, "b": 16.76, "c": 4.079}, "sites": [["Tm", "4c", 0, 0.108, 0.25], ["Ni", "4c", 0, 0.3237, 0.25], ["Ge", "4c", 0, 0.4589, 0.25], ["Ge", "4c", 0, 0.7485, 0.25]], "relaxed_in": "r²SCAN", "starting_structure": "a calculated one from the Materials Project", "slab": {"atoms": 16, "thickness_A": 16.8, "surface_cell": {"a": 3.99, "b": 4.08, "gamma": 90.0}}}, "ground_state": {"method": "r²SCAN", "program": "our DFT code", "energy_above_hull_meV_per_atom": 14, "magnetic_order_without_4f_moments": "none"}, "notes_on_the_results": {"notes": ["The remaining notes are on the crystal's structure and ground state.", "The crystal lies 14 meV per atom above another structure of this formula, one from the Materials Project in space group Immm."]}, "run_times": {"this_property": ["The learned potential PET-OMat, first guess at the structure, which DFT may not use (8 atoms): 8 s on 4 vCPUs (AMD EPYC).", "The learned potential PET-OMat, screening and relaxations of candidate slabs, 3 runs (at most 112 atoms): from 22 s (1 face) to 3.2 min (14 faces) on 16 vCPUs (AMD EPYC), summing to 4.0 min.", "Our DFT code, r²SCAN relaxation in a fixed cell, 3 runs (cell with vacuum): from 16 s (16 atoms, 90 k-points, 4 steps) to 89 s (40 atoms, 28 k-points, 6 steps) on 16 vCPUs (AMD EPYC), summing to 2.8 min.", "Our DFT code, r²SCAN single point, 6 runs: from 22 s (16 atoms, 196 k-points, cell with vacuum) to 2.4 min (40 atoms, 60 k-points, cell with vacuum) on 16 vCPUs (AMD EPYC), summing to 5.3 min.", "Together these used 3.2 vCPU-hours.", "These runs were for 3 cuts of its faces together."]}}